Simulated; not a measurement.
{"formula": "TlAg2AuBr8", "space_group": "P-1", "property": "Bader charges", "method": {"name": "r²SCAN+rVV10, with Bader's analysis of the density", "program": "our DFT code", "known_error": "In our tests on over 100 crystals, our DFT code's and VASP's mean charges of an element differed by 0.01 e in the median, and by about 0.3 e at most, in perchlorates, where our DFT code's match a calculation with all the electrons."}, "notes": ["Sites are numbered by element in the order of the structure's list, and are given only where an element's atoms differ by 0.05 e or more.", "A Bader charge is not an oxidation state: in a salt it's usually smaller, and in an alloy it also counts how the atoms share the space.", "Our own script averages the atoms' charges, and gives any maximum of the density on a bond between two like atoms of a non-metal or metalloid to those atoms.", "The values leave out spin–orbit coupling.", "The remaining notes are on the crystal's structure and ground state.", "r²SCAN+rVV10 puts Cu's and Ag's filled d levels too high, so such a compound's gap is typically 1 to 2 eV too narrow, and can close."], "structure": {"cell": {"a": 6.748, "b": 6.563, "c": 8.494, "alpha": 96.95, "beta": 96.25, "gamma": 106.53}, "sites": [["Tl", "1a", 0, 0, 0], ["Ag", "2i", 0.457, 0.6994, 0.1804], ["Au", "1b", 0, 0, 0.5], ["Br", "2i", 0.0652, 0.7056, 0.1773], ["Br", "2i", 0.1208, 0.8013, 0.6994], ["Br", "2i", 0.3566, 0.2509, 0.525], ["Br", "2i", 0.4075, 0.2451, 0.0956]], "relaxed_in": "r²SCAN+rVV10", "starting_structure": "a calculated one from the Alexandria database"}, "values": {"mean_charges_e": {"Tl": 1.11, "Ag": 0.52, "Au": 0.55, "Br": -0.34}, "charges_of_unlike_sites_e": {"Br1": -0.4, "Br2": -0.27, "Br3": -0.25, "Br4": -0.42}, "mean_basin_volumes_Å3": {"Tl": 20.4, "Ag": 22.7, "Au": 20.6, "Br": 33.4}}, "ground_state": {"method": "r²SCAN+rVV10", "program": "our DFT code", "energy_above_hull_meV_per_atom": 28, "magnetic_order": "none"}, "run_times": {"this_property": ["Our DFT code, r²SCAN+rVV10 single point with Bader charges (12 atoms, 120 k-points): 11 s on 16 vCPUs (AMD EPYC)."]}}